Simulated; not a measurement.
{"formula": "BaAg6Si2", "space_group": "P4/mmm", "property": "electric field gradients and quadrupole couplings", "method": {"name": "r²SCAN", "program": "dft", "known_error": "In our tests on 74 crystals, 83 quadrupole couplings of various elements lay typically 10% from the measured ones, and within 25% four times in five, though small ones can be far off."}, "notes": ["The gradients are for atoms at rest. Vzz is the tensor's principal value of largest size. A coupling is the size of eQVzz/h, for the isotope's tabulated quadrupole moment Q (Stone, IAEA, INDC(NDS)-0833, 2021). A site's number counts its element's sites in the structure's order."], "caution": "Some of these results are doubtful; see the notes after them.", "structure": {"cell": {"a": 4.596, "c": 8.448}, "sites": [["Ba", "1a", 0, 0, 0], ["Ag", "1b", 0, 0, 0.5], ["Ag", "1d", 0.5, 0.5, 0.5], ["Ag", "4i", 0, 0.5, 0.2995], ["Si", "2h", 0.5, 0.5, 0.146]], "relaxed_in": "r²SCAN", "starting_structure": "a calculated one from the Alexandria database"}, "values": {"sites": {"Ba": {"Vzz_1e21_V_per_m2": 2.61, "asymmetry": 0.0, "Vzz_axis": "along c", "isotope": "137Ba", "quadrupole_coupling_size_MHz": 14.9, "highest_NQR_line_MHz": 7.45}, "Ag1": {"Vzz_1e21_V_per_m2": 4.66, "asymmetry": 0.0}, "Ag2": {"Vzz_1e21_V_per_m2": 1.91, "asymmetry": 0.0}, "Ag3": {"Vzz_1e21_V_per_m2": 6.82, "asymmetry": 0.76}, "Si": {"Vzz_1e21_V_per_m2": 2.43, "asymmetry": 0.0}}}, "ground_state": {"method": "r²SCAN", "program": "dft", "energy_above_hull_meV_per_atom": 47, "magnetic_order": "none"}, "notes_on_the_results": {"notes": ["At Ag1, Ag2, Ag3 and Si, a coarser mesh of k-points may change the gradient by up to a quarter, or by 0.04 × 10²¹ V/m² where it is small."]}, "run_times": {"this_property": ["r²SCAN single point with electric field gradients (9 atoms, 2,250 k-points): 17 s on 16 vCPUs (AMD EPYC).", "r²SCAN single point with electric field gradients (9 atoms, 980 k-points): 25 s on 4 vCPUs (AMD EPYC).", "Together these used 6.2 vCPU-minutes."]}}